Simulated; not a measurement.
{"formula": "TiSnF6", "space_group": "C2/m", "property": "band gap under pressure", "method": {"name": "r²SCAN, from cells of slightly less and more volume with the shape and atoms relaxed, at 0 K", "program": "dft", "known_error": "In our tests of r²SCAN on nine mostly stiff crystals without moments, the gap's dE/d ln V was on average 1.0 eV from the measured one and its dE/dP 7 meV per GPa, though a soft crystal's error per GPa can be many times that."}, "notes": ["The slopes leave out spin–orbit coupling, which can change them.", "The remaining notes are on the crystal's structure and ground state.", "The gap of a halide in r²SCAN is typically 25 to 35% too narrow, by our tests."], "caution": "Some of these results are doubtful; see the notes after them.", "structure": {"cell": {"a": 9.772, "b": 6.036, "c": 5.734, "beta": 124.14}, "sites": [["Ti", "2a", 0, 0, 0], ["Sn", "2d", 0, 0.5, 0.5], ["F", "4i", 0.2185, 0, 0.0991], ["F", "8j", 0.056, 0.2195, 0.2712]], "relaxed_in": "r²SCAN", "starting_structure": "a calculated one from the Alexandria database"}, "values": {"gap_slope_with_pressure_meV_per_GPa": -173, "gap_slope_with_log_volume_eV": 1.33, "least_direct_gap_slope_with_log_volume_eV": 0.99, "hydrostatic_bulk_modulus_GPa": 7.7}, "ground_state": {"method": "r²SCAN", "program": "dft", "energy_above_hull_meV_per_atom": 45, "band_gap_eV": 2.7, "band_gap_with_spin_orbit_eV": 2.69, "magnetic_order": "none"}, "notes_on_the_results": {"notes": ["With 2% less and more volume (steps of 0.02 in ln V), and the shape and atoms relaxed, the pressure changes by +0.15 and −0.16 GPa, which is a bulk modulus of 7.7 GPa. Each 1% of volume changes a by 1.00%, b by −0.11% and c by 0.52%, and the angles too.", "The r²SCAN gap changes by −25 meV when squeezed and by +29 meV when stretched, so dE/d ln V is 1.33 eV and dE/dP is −172.8 meV per GPa.", "The least direct gap changes by −19 meV when squeezed and by +20 meV when stretched, so its dE/d ln V is 0.99 eV and its dE/dP is −127.8 meV per GPa.", "Its elastic constants didn't settle whether the structure is mechanically stable, and these results are for it with its symmetry kept.", "A slope of under 1 eV in the volume is within the method's error, so even its sign is unsure.", "The remaining notes are on the crystal's structure and ground state.", "The crystal's relaxation moved far from the starting structure.", "The crystal lies 45 meV per atom above another structure of this formula, one from our own calculations in space group P-1."]}, "run_times": {"this_property": ["r²SCAN relaxation in a fixed cell, 9 runs (8 atoms, 288 k-points): from 5 s (3 steps) to 14 s (4 steps) on 16 vCPUs, summing to 80 s.", "r²SCAN single point with band energies, 3 runs (8 atoms, 4×4×4 k-mesh): from 12 s (bands at 74 k-points) to 12 s (bands at 73 k-points) on 4 vCPUs (Intel Xeon), summing to 36 s.", "Together these used 24 vCPU-minutes."]}}